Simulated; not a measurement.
{"formula": "Hf3NbRu2", "space_group": "P4/mmm", "property": "optical response and colour of a metal", "method": {"name": "r²SCAN", "program": "dft", "known_error": "In our tests on 21 metals, its reflectance near 633 nm missed the measured one by 4 percentage points in the median, but by 19 to 28 in copper, TiN and AuAl₂, and in an earlier test by 38 in VN."}, "notes": ["The spectrum is that of independent particles, without local fields or spin–orbit coupling. The free electrons' damping isn't calculated, but taken as 0.1 eV. The transitions between bands are smeared by 0.1 eV, and their lifetimes, which would smooth peaks and dips, are left out.", "A reflectance is a flat surface's at normal incidence, and the colour is that of its mirror reflection in daylight. They and ε are means over polarisations. The film is free-standing and has that mean ε, and the sunlight is AM1.5G. The sphere is far smaller than the wavelength, and a value for a range is a mean over photon energy.", "The lowest plasmon is taken as the first energy at which ε₁ rises through zero with an ε₂ under 2, or under 5 if that zero is sharp. The strongest peak of energy loss can lie far higher. Over 8 eV ε₁ often grazes zero, so the plasmon can be many eV wide, and another zero could have counted. Its energy hasn't been tested against measurement."], "structure": {"cell": {"a": 3.229, "c": 10.287}, "sites": [["Hf", "1a", 0, 0, 0], ["Hf", "2g", 0, 0, 0.314], ["Nb", "1d", 0.5, 0.5, 0.5], ["Ru", "2h", 0.5, 0.5, 0.157]], "relaxed_in": "r²SCAN", "starting_structure": "a calculated one from the Alexandria database"}, "values": {"unscreened_plasma_energy_of_free_electrons_eV": 4.85, "least_unscreened_plasma_energy_over_polarisations_eV": 3.91, "polarisation_of_plasmon_and_onset": "across c", "lowest_plasmon_eV": 15.3, "interband_onset_eV": null, "reflectance_percent": {"450 nm": 47, "550 nm": 56, "633 nm": 58, "650 nm": 58}, "permittivity_at_633_nm": {"ε1": -0.2, "ε2": 25}, "interband_ε2": {"0.5 eV": 44, "0.75 eV": 37, "1 eV": 34, "1.25 eV": 33, "1.5 eV": 27, "2 eV": 24, "3 eV": 16, "5 eV": 13}, "plasmonic_quality_−ε1/ε2_at_633_nm": 0.01, "colour_CIELAB": {"L*": 79, "a*": 1, "b*": 7, "C*": 7}, "sunlight_absorbed_by_an_opaque_piece_percent": 41, "daylight_through_a_10_nm_film_percent": 21, "width_of_hyperbolic_range_eV": 0.0, "absorption_of_a_small_sphere_in_water_um2_per_um3": {"400 to 700 nm": 13, "700 to 1350 nm": 4.3}, "mean_interband_ε2_from_800_to_2500_nm": 34}, "ground_state": {"method": "r²SCAN", "program": "dft", "energy_above_hull_meV_per_atom": 39, "magnetic_order": "none"}, "notes_on_the_results": {"notes": ["The free electrons' plasma energy is 4.85 eV (5.3 across c and 3.9 along c). The plasmon is given for light polarised across c, where the crystal conducts best. That polarisation's ε₁ first rises through zero at 2.46 eV, but with an ε₂ of 14 that is too damped to count as a plasmon. The lowest zero that is sharp, or has little loss, is the plasmon at 15.30 eV.", "For light polarised across c, the ε₂ of the transitions between bands is already over 1 at 0.3 eV, the lowest energy that is looked at, so no onset is given. A clear window, in which it stays under 1 just above the plasmon, is looked for only where the plasmon lies under 5 eV.", "At 633 nm, by axis, ε is −3.4 + 22i across c and 6.2 + 33i along c.", "The absorption of a small sphere of it in water has no strong, clear peak between 0.5 and 5 eV, but rises to 39 μm² per μm³ by 5 eV. The sphere's plasmon needs ε₁ near −3.5 and a small ε₂.", "From 0.72 eV to 2.29 eV, ε₁ is negative for one polarisation and positive for another, and that is the widest of several such stretches. But to count as hyperbolic it has to be larger in size than ε₂ in both, and no such range is 0.05 eV wide. Within that stretch it comes nearest at 0.88 eV, where ε is −14 + 38i across c and 9.7 + 27i along c."]}, "run_times": {"this_property": ["r²SCAN single point with independent-particle optics (6 atoms, 588 k-points, 147-point k-mesh for the optics, 126 bands, k·p interpolation between the k-points): 71 s on 4 vCPUs (AMD EPYC)."]}}